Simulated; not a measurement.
{"step": "RuCp(CO)2* → RuCp(CO)* + CO*", "abbreviations": {"Cp": "cyclopentadienyl, C5H5"}, "face": "Ru(10-11)", "about": "Part of a network of reactions for the thermal atomic layer deposition of Ru on itself. The slab was cut from the crystal at rev-vdW-DF2's lattice (a = 2.711, c = 4.276 Å), and is 6.5 Å thick, with its lowest 50% of atoms held. In rev-vdW-DF2 its surface energy is 10% above that of the lowest face that was tried, (0001). In rev-vdW-DF2's tests of this slab with Cl, CO and an adatom, a finer k-mesh than the energies' moved an energy of adsorption by up to 0.02 eV (1.0%), a wider cell (where the site was the same) by 0.008 eV (0.4%), and more held layers by 0.09 eV (4.8%), where the percentages are of those energies' mean size.", "method": "Plane-wave PAW DFT in our DFT code. rev-vdW-DF2 made the structures and vibrations, from starts that learned potentials proposed, and r²SCAN+rVV10, optB88-vdW and RPBE are single points on those structures. optB88-vdW is close kin to rev-vdW-DF2, so their agreement shows little, and RPBE has no dispersion, so it binds large fragments too weakly. A star marks what is adsorbed. Each fragment is alone in its cell on a clean face, where a film that grows is crowded and rough. Energies are electronic, with no zero-point energy unless they say so. The slab is Ru96, with its lowest 48 atoms held, in a cell of 1.59 nm² by 25 Å, with a dipole correction. Its k-mesh is 2×2 shifted for structures and 2×2 shifted for energies, which are extrapolated from a Gaussian smearing of 0.2 eV. Each energy had a search for lower electronic states. rev-vdW-DF2's also tested for a magnet, and the other methods have spin only where it found one. Wavenumbers are with the slab held still, so by the reduced mass the stretch of a bond to one of its atoms is too low, by up to about half where that atom is much the lighter. Reactants and products are each at their lowest found, and apart, from runs that aren't among those timed here. Atoms count as bonded within 1.22 times the sum of their covalent radii plus 0.1 Å, and hollows of different stacking aren't told apart.", "search": "The learned potential PET-MAD began 18 scans and 40 guesses with the bonds half made, and refined the lowest, which it also tried at 24 other places. Another learned potential climbed from 32 copies of the lowest tops. DFT tried 4 of the lowest paths, and a lower one may exist. Moves between sites and conformers are taken to be faster than the step. One calculator jumped between all these structures, which is the likely cause of any warning on its trajectory's energy.", "known_errors": ["Against 15 barriers of small molecules on Ru, Rh, Ir and NiAl, derived from measurements (three are those of functionals that match molecular beams, one of them RPBE), the mean absolute error was 0.41 eV (46% of the mean size) in rev-vdW-DF2, 0.50 (55%) in r²SCAN+rVV10, 0.35 (39%) in optB88-vdW and 0.16 (18%) in RPBE. On average rev-vdW-DF2 put the 7 from the gas 0.56 eV (77%) too low, the 5 splittings on the surface 0.29 eV (31%) too low and the 3 recombinations 0.28 eV (22%) too high. In rev-vdW-DF2, 29 differences between them of over 0.2 eV (0.87 on average) were 58% off, and 86% had the right sign. So rev-vdW-DF2 missed our pass mark (0.2 eV and 25%, with differences under 50% off and 85% right in sign). RPBE met it. Trends between faces are barely tested. No measured case had a halogen, a precursor or a large ligand, or was on Mo or a silicide.", "In all 26 whole reactions that were checked against tabulated enthalpies (of metal halides, carbonyls and RuO₄), all four methods put the way from the gaseous precursor to the film too far uphill, by a mean 1.6 to 1.9 eV a molecule (47% to 57% of the mean size). Their spread doesn't show this error, and how it's shared among the steps is unknown.", "A random 162 steps were searched again on PET-MAD alone, about three times as hard and from another seed. In rev-vdW-DF2 its top was over 0.1 eV lower (about 14% of a typical barrier) in 24, and that much higher in 11. Only 10 of the lower ones were converged saddles that lead to the products, and those were at most 0.5 eV lower.", "As a test of the program alone, VASP made r²SCAN+rVV10 single points on the same structures for 1099 steps of smaller fragments without spin. Its barriers differed from our DFT code's by a mean 0.004 eV (0.6% of their mean size), and by at most 0.03."], "outcome": "The top is a saddle that was converged on DFT's forces, with a negative curvature along its mode. DFT relaxations from its two sides gave the structures before and after it. Those could stop at 0.05 eV/Å, so either may be a shelf and no true minimum.", "top_above_the_reactants_eV": {"rev-vdW-DF2": 0.17, "r²SCAN+rVV10": 0.18, "optB88-vdW": 0.16, "RPBE": 0.12, "range": "0.06 eV, 38% of their mean size (0.02 eV without RPBE)"}, "reaction_energy_eV": {"rev-vdW-DF2": -0.38, "r²SCAN+rVV10": -0.36, "optB88-vdW": -0.4, "RPBE": -0.55, "range": "0.19 eV, 45% of their mean size (0.04 eV without RPBE)", "signs": "agree"}, "rates": {"about": "By transition-state theory, at kT/h over the highest in free energy of the top and the two sides, with no tunnelling, diffusion or count of equivalent paths. Where two fragments meet, a constant is per site, and is to be multiplied by both coverages. The adsorbate's atoms vibrate harmonically on a rigid slab, with imaginary modes and those under 50 cm⁻¹ raised to that, which understates the entropy of what is loosely bound.", "°C": [200, 300, 400], "forward": {"rev-vdW-DF2_zero_point_change_to_the_top_eV": -0.03, "rev-vdW-DF2_prefactor_over_the_top_at_300_°C_per_s": "1.9e+13", "log10_rate_constant_per_s": {"rev-vdW-DF2": [11.7, 12.0, 12.3], "r²SCAN+rVV10": [11.7, 12.0, 12.2], "optB88-vdW": [11.8, 12.1, 12.3], "RPBE": [12.3, 12.5, 12.7], "range": [0.6, 0.5, 0.5], "range_without_RPBE": [0.1, 0.1, 0.1]}}, "backward": {"rev-vdW-DF2_zero_point_change_to_the_top_eV": -0.01, "rev-vdW-DF2_prefactor_over_the_top_at_300_°C_per_s": "3.1e+12", "log10_rate_constant_per_s": {"rev-vdW-DF2": [6.7, 7.7, 8.4], "r²SCAN+rVV10": [6.8, 7.8, 8.5], "optB88-vdW": [6.5, 7.6, 8.3], "RPBE": [5.4, 6.6, 7.5], "range": [1.4, 1.2, 1.0], "range_without_RPBE": [0.3, 0.2, 0.2]}}}, "in_rev-vdW-DF2": {"apart": {"RuCp(CO)2*": "Ru to 4 Ru; C to 2 Ru; O to 2 Ru; C to 3 Ru; O to 1 Ru", "RuCp(CO)*": "Ru to 4 Ru; C to 3 Ru; O to 1 Ru", "CO*": "C to 4 Ru"}, "along_the_path": {"before": {"eV_against_the_top_on_the_structures_mesh": -0.17, "parting_Ru1–C14_Å": 2.13, "bonded": "Ru to 4 Ru; C to 3 Ru; O to 1 Ru; C to 2 Ru; O to 2 Ru"}, "top": {"eV_against_the_top_on_the_structures_mesh": 0.0, "parting_Ru1–C14_Å": 2.58, "bonded": "Ru to 4 Ru; C to 3 Ru; O to 1 Ru; C to 4 Ru"}, "after": {"eV_against_the_top_on_the_structures_mesh": -0.22, "parting_Ru1–C14_Å": 3.18, "bonded": "Ru to 4 Ru; C to 3 Ru; O to 1 Ru; C to 4 Ru"}}, "at_the_top": {"bonds_to_the_slab_Å": {"Ru1–Ru(s)": [2.65, 2.67, 2.74, 2.75], "C12–Ru(s)": [2.13, 2.21, 2.31], "O13–Ru(s)": [2.17], "C14–Ru(s)": [2.04, 2.06, 2.42, 2.53]}, "own_bonds_Å": {"Ru1–C2": 2.25, "Ru1–C4": 2.23, "C2–C4": 1.43, "Ru1–C6": 2.24, "C4–C6": 1.43, "Ru1–C8": 2.26, "C6–C8": 1.43, "Ru1–C10": 2.25, "C2–C10": 1.43, "C8–C10": 1.43, "Ru1–C12": 1.98, "C12–O13": 1.26, "C14–O15": 1.24}, "bader_charge_e": -0.89, "bader_charges_e": {"Ru1": 0.48, "C2": -0.1, "C4": -0.09, "C6": -0.08, "C8": -0.08, "C10": -0.1, "C12": 0.36, "O13": -1.06, "C14": 0.43, "O15": -1.09}, "work_function_eV": {"clean": 5.2, "with_it": 4.62}, "d_band_centre_of_the_bonded_atoms_when_clean_eV": -1.38, "largest_move_of_a_slab_atom_Å": 0.18, "wavenumbers_cm-1": "178i 51 68 80 105 116 127 152 155 165 294 328 336 340 354 378 400 415 528 567 571 802 805 810 823 838 887 910 989 995 1042 1050 1101 1246 1333 1342 1391 1399 1408 1430 3130 3139 3145 3150 3158", "structure_Å": "Ru1 0.00 0.00 1.83; C2 -0.59 1.71 3.17; H3 -0.84 2.70 2.81; C4 0.72 1.25 3.53; H5 1.64 1.82 3.48; C6 0.59 -0.11 3.99; H7 1.41 -0.75 4.31; C8 -0.78 -0.49 3.89; H9 -1.19 -1.47 4.13; C10 -1.51 0.63 3.38; H11 -2.58 0.66 3.18; C12 1.58 -1.14 1.46; O13 2.40 -1.83 2.12; C14 -1.57 -1.92 1.10; O15 -2.18 -2.60 1.94; Ru(s) 1.84 0.16 -0.20; Ru(s) 0.07 -1.93 -0.11; Ru(s) -1.98 -0.20 0.05; Ru(s) -0.18 1.92 0.03; Ru(s) 2.74 -2.38 0.05; Ru(s) -1.64 -4.04 -0.28; Ru(s) -3.71 -2.32 0.03"}}, "notes": ["Whatever has over nine atoms other than H is in a wider cell than the rest. Each energy is taken against its own cell's clean slab."], "run_times": ["a search for a fragment's poses with the learned potential PET-MAD (111 atoms): 1,028 s on 16 vCPUs (AMD EPYC).", "a search for a step's saddles with the learned potential PET-MAD (111 atoms): 840 s on 16 vCPUs (AMD EPYC).", "rev-vdW-DF2 search for a saddle and its ends in our DFT code, with the learned potential PET-MAD choosing the steps, 2 runs (111 atoms): 2,726 to 2,804 s each on 16 vCPUs (AMD EPYC, Intel Xeon).", "rev-vdW-DF2 relaxation of a slab in our DFT code (96 atoms): 107 s on 16 vCPUs (Intel Xeon).", "rev-vdW-DF2 single point on a slab in our DFT code, with a search for lower electronic states, 3 runs (96 to 111 atoms): 45 to 1,906 s each on 16 vCPUs (AMD EPYC, Intel Xeon).", "r²SCAN+rVV10 single point on a slab in our DFT code, with a search for lower electronic states, 2 runs (96 to 111 atoms): 366 to 422 s each on 16 vCPUs (Intel Xeon).", "optB88-vdW single point on a slab in our DFT code, with a search for lower electronic states, 2 runs (96 to 111 atoms): 58 to 81 s each on 16 vCPUs (AMD EPYC).", "RPBE single point on a slab in our DFT code, with a search for lower electronic states, 2 runs (96 to 111 atoms): 39 to 189 s each on 16 vCPUs (AMD EPYC, Intel Xeon).", "searches for saddles and their ends with a learned potential, and not DFT (111 atoms): 22 s on one shared H100.", "rev-vdW-DF2 force constants of an adsorbate by finite differences in our DFT code, 3 runs (111 atoms): 945 to 2,119 s each on 16 vCPUs (AMD EPYC, Intel Xeon)."]}